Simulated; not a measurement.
{"formula": "BaEu2PtO5", "space_group": "P-4b2", "property": "Bader charges", "method": {"name": "r²SCAN, with Bader's analysis of the density", "program": "our DFT code", "known_error": "In our tests on over 100 crystals, our DFT code's and VASP's mean charges of an element differed by 0.01 e in the median, and by about 0.3 e at most, in perchlorates, where our DFT code's match a calculation with all the electrons."}, "notes": ["Sites are numbered by element in the order of the structure's list, and are given only where an element's atoms differ by 0.05 e or more.", "A Bader charge is not an oxidation state: in a salt it's usually smaller, and in an alloy it also counts how the atoms share the space.", "Our own script averages the atoms' charges, and gives any maximum of the density on a bond between two like atoms of a non-metal or metalloid to those atoms.", "Electrons between the atoms, as in an electride, count as an atom's unless the density has a maximum there.", "The values leave out spin–orbit coupling.", "The remaining notes are on the crystal's structure and ground state.", "r²SCAN can make the volume of a compound of divalent Eu 5% too small. It also binds trivalent Eu too weakly, by about 0.6 eV for each Eu atom beyond its usual error, in our test against measurement.", "r²SCAN can choose the wrong magnetic order in a metal."], "caution": "The crystal's structure or ground state is in some doubt; see the notes after the results.", "structure": {"cell": {"a": 6.7, "c": 5.905}, "sites": [["Ba", "2a", 0, 0, 0], ["Eu", "4h", 0.1767, 0.6767, 0.5], ["Pt", "2c", 0, 0.5, 0], ["O", "2b", 0, 0, 0.5], ["O", "8i", 0.1392, 0.3571, 0.2495]], "relaxed_in": "r²SCAN", "starting_structure": "a measured one from the Crystallography Open Database"}, "values": {"mean_charges_e": {"Ba": 1.55, "Eu": 1.96, "Pt": 0.8, "O": -1.26}, "charges_of_unlike_sites_e": {"O1": -1.36, "O2": -1.23}, "mean_basin_volumes_Å3": {"Ba": 22.6, "Eu": 14.7, "Pt": 18.0, "O": 12.5}}, "ground_state": {"method": "r²SCAN", "program": "our DFT code", "energy_above_hull_meV_per_atom": 0, "magnetic_order": "ferromagnetic"}, "notes_on_the_results": {"notes": ["The remaining notes are on the crystal's structure and ground state.", "The crystal's structure is within 0.1 Å of space group P4/mbm.", "Its Eu has a moment of about 6 μB, which marks it as trivalent, or nearly so. The real trivalent ion has no moment in its ground state, since its orbital moment, which is left out here, cancels its spin. r²SCAN also puts its one empty majority-spin 4f level at or just above the Fermi level, which closes any real gap or makes it far too narrow.", "r²SCAN puts europium's filled 4f states too high, which often closes a gap, and then makes its magnetic order unreliable. In that functional the crystal's electrons nearly fill whole bands, so the real one may well be a semiconductor."]}, "run_times": {"this_property": ["Our DFT code, r²SCAN single point with Bader charges (18 atoms, 384 k-points, spin-polarised): 2.4 min on 16 vCPUs (AMD EPYC)."]}}